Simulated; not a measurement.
{"material": "amorphous SiO₂/largely crystalline HfO₂ with an oxide layer of 75% Mg and 25% Sc", "family": "dipole layers between amorphous silica and largely crystalline hafnia", "design": {"dopant": "Mg", "codopant": "Sc", "share": 25}, "added_cations_1e14_per_cm2": {"Mg": 5.44, "Sc": 1.81}, "method": "Learned potentials made this structure. NEP89 quenched the two films, and PET-MAD relaxed them, and then, with every mass set to 25 u, melted the middle of the stack at 5000 K, held it at 3200 K for 4.5 ps, cooled it to 1400 K in 9 ps and then to 100 K, and relaxed it. r²SCAN at 500 eV (PAW, Γ point, dipole correction) then relaxed it for up to 12 steps, towards 0.12 eV/Å. Atoms tagged 0 stayed where the potentials put them, and those tagged 2 moved as one body. The undoped stacks' and crystalline oxides' values were calculated beforehand in the DFT code, with the same PAW files. A threshold shift is the vacuum step of a blank, which is the same stack with a layer of HfO₂, less this stack's.", "check_against_measurements": "This method missed its check: for six elements, differences between mean shifts were 0.32 V off, where 0.25 was allowed and predicting no change gives 0.44. That supports a large change's direction, and not its size. The other quantities are unchecked. Measured with Sc alone, in other stacks: −0.05 V for a whole film of its oxide, with fixed charge taken out (Adachi et al., ECS Transactions 11(4), 157, 2007).", "limits": "There is no silicon channel, gate metal or fixed charge, and the layer was put at the interface by hand. The potentials have no explicit long-range electrostatics. PET-MAD's energies favour large dipoles more than r²SCAN's do, so it probably exaggerates differences between layers. The slab's free faces can set its gap. The melt's height is fixed by an assumed volume for each oxide, which the added thickness mostly repeats.", "note": "This is one small glass. Its step scatters from glass to glass by 0.6 to 1.2 V, depending on the layer, so only the mean of many is a prediction. A state's shares are as the DFT code divides it among the atoms, and another division would give other shares.", "zero_of_the_shifts": "The blank only adds HfO₂ to HfO₂, which should shift nothing, yet its vacuum step lies 0.26 ± 0.05 V from that of the stack with no layer, for an unknown cause. So the zero of these shifts is unsure by about that much, and those from the blank were mostly more negative than the measured ones.", "threshold_shift_of_all_cells_V": {"mean": -0.385, "standard_error": 0.079, "cells": 128, "mean_from_the_stack_with_no_layer": -0.121}, "r2SCAN": {"vacuum_step_hafnia_less_silica_eV": -1.369, "slab_gap_eV": 4.11, "highest_filled_state_shares": {"O": 0.95, "Si": 0.04, "Hf": 0.0, "Mg": 0.01, "Sc": 0.0}, "lowest_empty_state_shares": {"O": 0.41, "Si": 0.0, "Hf": 0.56, "Mg": 0.01, "Sc": 0.02}, "threshold_shift_V": 0.635, "largest_force_left_eV_per_angstrom": 0.093, "dopants": {"Mg": {"effective_coordination_number": 4.27, "oxygen_bond_angstrom": 2.049, "share_of_its_oxygens_on_Si": 0.37, "share_of_its_oxygens_on_Hf": 0.68}, "Sc": {"effective_coordination_number": 4.72, "oxygen_bond_angstrom": 2.072, "share_of_its_oxygens_on_Si": 0.5, "share_of_its_oxygens_on_Hf": 0.6}}, "Si_O_Si_bridges": 43, "oxygens_on_one_Si": 10, "O_O_bonds": 0}, "structure_from_the_learned_potentials": {"cell_angstrom": [10.5, 10.5, 28.0], "elements": "O O Si O O O O O O O Si O O O Si Si O O Si Si O O Si Si O O Si O Si Si O Si Si Si Si Si O Si Si O Si O Si O O O O O Si O O O O O O Si O O O O O O O Si O O Si O O O O O O Hf Hf Hf O O O Hf O O O O O Hf O O O Hf Hf Hf O O O Hf O O O O O Hf O O O O O O O Hf O O O O Hf O Hf O O Hf Hf O O O Hf O O O O O Hf O Hf Hf Hf Hf O Hf O O O Hf O Hf Mg O Mg Mg O Sc O O Mg O O Mg Sc O O O Mg", "tags": "10100010110100101111011010000011100011111111101011110000100000100001011122112221211122111112122221211212212122121111121221112222222111121112222111111111111111111", "positions_angstrom": [[8.635, 8.797, 10.062], [10.096, 2.97, 6.069], [2.909, 9.569, 10.322], [10.276, 7.886, 8.192], [8.275, 9.634, 7.549], [0.673, 5.413, 7.311], [8.383, 5.377, 10.157], [6.567, 9.819, 5.404], [0.496, 5.925, 9.638], [10.06, 0.335, 14.525], [7.968, 6.648, 6.418], [5.909, 2.386, 13.319], [10.433, 0.871, 7.614], [6.603, 4.826, 8.41], [6.314, 7.978, 13.364], [10.237, 1.318, 6.059], [2.093, 6.025, 16.969], [10.226, 5.013, 13.718], [9.58, 1.066, 13.132], [3.308, 3.58, 12.498], [8.426, 7.992, 5.562], [3.722, 0.481, 10.314], [7.149, 3.149, 12.565], [3.906, 7.888, 7.968], [2.987, 6.396, 11.292], [9.047, 0.356, 5.435], [1.273, 0.52, 8.445], [5.052, 3.951, 6.589], [8.095, 9.594, 5.936], [8.754, 8.41, 8.501], [6.872, 3.413, 10.949], [4.472, 6.048, 11.678], [3.335, 1.957, 9.789], [2.573, 0.771, 5.905], [4.541, 2.48, 7.039], [5.128, 10.182, 6.069], [2.614, 9.098, 11.817], [0.29, 3.919, 12.67], [8.936, 8.879, 11.668], [2.258, 10.466, 14.742], [6.844, 4.803, 10.03], [5.153, 7.248, 12.523], [4.876, 2.345, 14.558], [3.411, 2.953, 11.032], [0.271, 2.296, 13.16], [2.347, 10.496, 7.34], [7.403, 4.58, 13.249], [4.578, 6.407, 7.819], [9.842, 4.726, 9.811], [10.222, 3.896, 11.159], [5.623, 5.712, 10.567], [8.31, 2.011, 12.826], [7.896, 7.128, 7.987], [5.435, 1.147, 6.751], [3.135, 2.264, 6.243], [9.962, 4.317, 7.031], [9.524, 10.382, 12.012], [4.354, 2.448, 8.646], [2.32, 7.533, 7.729], [6.473, 6.124, 6.061], [8.878, 5.3, 6.308], [1.109, 0.936, 5.224], [3.862, 8.563, 9.444], [0.96, 6.769, 8.205], [9.624, 3.639, 8.478], [4.681, 8.892, 6.954], [5.628, 5.337, 7.212], [1.827, 1.89, 9.154], [3.78, 10.468, 5.145], [9.95, 7.734, 12.224], [4.928, 1.033, 15.472], [1.426, 9.862, 9.593], [5.79, 5.723, 20.844], [7.045, 2.221, 22.426], [8.648, 3.977, 17.368], [5.691, 2.294, 18.797], [8.513, 5.725, 21.031], [5.79, 2.222, 20.843], [5.753, 0.472, 22.8], [3.358, 7.499, 17.637], [5.751, 7.478, 22.8], [4.887, 3.749, 15.422], [10.026, 9.347, 17.108], [10.027, 5.491, 17.071], [0.498, 3.974, 22.792], [9.629, 7.473, 21.318], [1.631, 1.522, 16.844], [9.871, 7.446, 18.964], [9.934, 3.992, 19.211], [3.28, 0.435, 17.449], [0.701, 9.137, 15.293], [7.047, 9.22, 22.426], [7.408, 9.203, 16.89], [3.265, 2.224, 21.04], [5.793, 9.218, 20.842], [9.627, 3.973, 21.318], [0.499, 0.473, 22.793], [7.067, 3.843, 18.623], [8.515, 9.222, 21.032], [1.95, 3.838, 15.53], [7.504, 8.665, 12.452], [4.377, 7.476, 21.33], [6.967, 0.722, 18.406], [8.194, 7.471, 22.848], [2.939, 3.973, 22.852], [4.66, 7.488, 19.19], [5.751, 3.976, 22.801], [1.87, 3.877, 18.468], [8.192, 3.973, 22.844], [1.79, 9.222, 22.425], [9.585, 2.177, 17.337], [0.497, 7.473, 22.793], [4.634, 5.868, 17.138], [9.909, 0.39, 19.222], [6.03, 5.76, 18.673], [4.08, 2.314, 17.552], [0.636, 2.125, 18.64], [0.541, 5.717, 20.836], [1.795, 7.841, 14.2], [1.791, 5.721, 22.424], [7.046, 5.723, 22.425], [2.059, 9.052, 17.011], [4.596, 0.404, 19.183], [7.738, 3.54, 15.728], [9.628, 0.474, 21.32], [3.262, 9.226, 21.04], [2.938, 0.474, 22.855], [3.263, 5.725, 21.038], [0.538, 2.221, 20.838], [8.194, 0.472, 22.847], [4.379, 0.474, 21.331], [1.962, 0.376, 18.976], [8.678, 7.547, 17.202], [0.741, 9.207, 18.758], [6.11, 9.299, 18.688], [4.379, 3.976, 21.328], [7.165, 7.547, 18.83], [3.29, 4.17, 16.951], [4.654, 4.142, 19.215], [0.54, 9.218, 20.838], [8.511, 2.222, 21.031], [1.792, 2.223, 22.424], [2.937, 7.473, 22.853], [0.782, 5.638, 18.691], [1.543, 7.41, 12.177], [1.939, 7.452, 19.061], [3.361, 9.167, 13.65], [5.93, 9.894, 15.724], [4.434, 4.714, 12.688], [1.559, 1.851, 14.882], [7.106, 6.957, 14.354], [9.806, 7.482, 15.352], [8.997, 6.59, 13.649], [4.653, 9.229, 17.181], [7.415, 5.86, 16.982], [8.726, 0.371, 17.56], [6.609, 4.968, 15.093], [5.38, 9.07, 14.121], [1.862, 4.232, 12.675], [3.416, 2.407, 13.688], [0.781, 5.627, 15.397]]}, "structure_after_r2SCAN": {"cell_angstrom": [10.5, 10.5, 28.0], "elements": "O O Si O O O O O O O Si O O O Si Si O O Si Si O O Si Si O O Si O Si Si O Si Si Si Si Si O Si Si O Si O Si O O O O O Si O O O O O O Si O O O O O O O Si O O Si O O O O O O Hf Hf Hf O O O Hf O O O O O Hf O O O Hf Hf Hf O O O Hf O O O O O Hf O O O O O O O Hf O O O O Hf O Hf O O Hf Hf O O O Hf O O O O O Hf O Hf Hf Hf Hf O Hf O O O Hf O Hf Mg O Mg Mg O Sc O O Mg O O Mg Sc O O O Mg", "tags": "10100010110100101111011010000011100011111111101011110000100000100001011122112221211122111112122221211212212122121111121221112222222111121112222111111111111111111", "positions_angstrom": [[8.633, 8.853, 10.026], [10.096, 2.97, 6.069], [2.904, 9.589, 10.288], [10.276, 7.886, 8.192], [8.275, 9.634, 7.549], [0.673, 5.413, 7.311], [8.426, 5.435, 10.123], [6.567, 9.819, 5.404], [0.526, 5.929, 9.639], [9.948, 0.355, 14.44], [7.968, 6.648, 6.418], [5.968, 2.404, 13.167], [10.433, 0.871, 7.614], [6.603, 4.826, 8.41], [6.331, 8.078, 13.211], [10.237, 1.318, 6.059], [2.309, 6.146, 16.748], [10.27, 5.099, 13.61], [9.614, 1.111, 13.041], [3.338, 3.711, 12.382], [8.426, 7.992, 5.562], [3.689, 0.518, 10.357], [7.215, 3.182, 12.448], [3.906, 7.888, 7.968], [3.024, 6.394, 11.127], [9.047, 0.356, 5.435], [1.273, 0.52, 8.445], [5.052, 3.951, 6.589], [8.095, 9.594, 5.936], [8.754, 8.41, 8.501], [6.913, 3.436, 10.846], [4.51, 6.143, 11.573], [3.324, 1.979, 9.775], [2.573, 0.771, 5.905], [4.541, 2.48, 7.039], [5.128, 10.182, 6.069], [2.6, 9.046, 11.745], [0.305, 3.969, 12.6], [8.992, 8.962, 11.602], [2.181, 10.521, 14.323], [6.896, 4.852, 10.0], [5.102, 7.419, 12.383], [4.921, 2.411, 14.376], [3.44, 3.064, 10.935], [0.292, 2.355, 13.104], [2.347, 10.496, 7.34], [7.48, 4.615, 13.118], [4.578, 6.407, 7.819], [9.861, 4.739, 9.779], [10.22, 3.883, 11.107], [5.73, 5.809, 10.557], [8.354, 2.041, 12.703], [7.896, 7.128, 7.987], [5.435, 1.147, 6.751], [3.135, 2.264, 6.243], [9.962, 4.317, 7.031], [9.624, 10.454, 11.892], [4.354, 2.448, 8.646], [2.32, 7.533, 7.729], [6.473, 6.124, 6.061], [8.878, 5.3, 6.308], [1.109, 0.936, 5.224], [3.885, 8.61, 9.417], [0.96, 6.769, 8.205], [9.624, 3.639, 8.478], [4.681, 8.892, 6.954], [5.628, 5.337, 7.212], [1.817, 1.896, 9.148], [3.78, 10.468, 5.145], [9.992, 7.799, 12.129], [4.885, 1.09, 15.29], [1.419, 9.862, 9.579], [5.998, 5.88, 20.544], [7.253, 2.378, 22.125], [8.85, 4.132, 17.1], [5.936, 2.46, 18.504], [8.721, 5.882, 20.73], [5.998, 2.379, 20.543], [5.961, 0.629, 22.5], [3.559, 7.647, 17.354], [5.959, 7.635, 22.5], [4.981, 3.803, 15.227], [10.227, 9.455, 16.859], [10.23, 5.661, 16.781], [0.706, 4.131, 22.492], [9.837, 7.63, 21.018], [1.856, 1.596, 16.601], [10.081, 7.582, 18.704], [10.114, 4.15, 18.915], [3.529, 0.57, 17.237], [0.77, 9.217, 15.051], [7.255, 9.377, 22.125], [7.6, 9.348, 16.623], [3.473, 2.381, 20.74], [6.001, 9.376, 20.542], [9.835, 4.13, 21.017], [0.707, 0.63, 22.492], [7.294, 4.013, 18.404], [8.723, 9.38, 20.732], [2.126, 3.949, 15.342], [7.544, 8.792, 12.364], [4.585, 7.633, 21.03], [7.177, 0.903, 18.05], [8.402, 7.629, 22.548], [3.147, 4.131, 22.552], [4.867, 7.628, 18.895], [5.959, 4.133, 22.5], [2.055, 4.01, 18.239], [8.4, 4.13, 22.544], [1.998, 9.379, 22.125], [9.841, 2.358, 17.0], [0.705, 7.63, 22.492], [4.867, 6.018, 16.804], [10.102, 0.554, 18.906], [6.232, 5.911, 18.386], [4.263, 2.455, 17.364], [0.849, 2.268, 18.356], [0.749, 5.874, 20.536], [1.857, 7.73, 14.121], [1.999, 5.878, 22.124], [7.254, 5.88, 22.125], [2.276, 9.21, 16.716], [4.846, 0.546, 18.916], [7.755, 3.578, 15.595], [9.836, 0.631, 21.019], [3.47, 9.383, 20.739], [3.146, 0.631, 22.554], [3.471, 5.882, 20.738], [0.746, 2.378, 20.538], [8.402, 0.629, 22.547], [4.587, 0.631, 21.031], [2.181, 0.516, 18.755], [8.856, 7.685, 16.956], [0.969, 9.368, 18.48], [6.332, 9.452, 18.412], [4.587, 4.133, 21.028], [7.368, 7.694, 18.563], [3.488, 4.315, 16.748], [4.848, 4.33, 18.89], [0.748, 9.376, 20.537], [8.719, 2.38, 20.731], [2.0, 2.38, 22.124], [3.145, 7.631, 22.553], [0.968, 5.795, 18.405], [1.558, 7.376, 12.053], [2.153, 7.622, 18.782], [3.433, 9.17, 13.491], [6.104, 10.059, 15.497], [4.463, 4.837, 12.622], [1.704, 1.979, 14.69], [7.089, 6.996, 14.144], [9.798, 7.653, 15.091], [9.007, 6.637, 13.504], [4.865, 9.367, 16.941], [7.62, 5.979, 16.722], [8.953, 0.546, 17.188], [6.662, 5.047, 14.951], [5.431, 9.18, 13.982], [1.874, 4.312, 12.571], [3.478, 2.497, 13.518], [1.051, 5.825, 15.105]]}, "run_times": ["melt and quench of 2 cells with the learned potential PET-MAD, 64 runs (161 atoms): 1,972 to 5,791 s each on 4 vCPUs (AMD EPYC, Intel Xeon).", "r²SCAN relaxation, 128 runs (161 atoms): 85 to 767 s each on 16 vCPUs (AMD EPYC, Intel Xeon).", "HSE06 single point, 4 runs (161 atoms): 411 to 1,130 s each on 16 vCPUs (AMD EPYC, Intel Xeon)."]}